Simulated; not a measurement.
{"formula": "SiO2", "space_group": "P3_221", "property": "point defect", "of": {"defect": "O vacancy"}, "method": {"name": "HSE06 supercell at one k-point, with the atoms relaxed from where r²SCAN left them after a search in PBEsol, and corrected for its size, with r²SCAN's changes of energy in a larger supercell of 162 atoms", "program": "VASP 6.6.1, with our DFT code for the band gap and the permittivities, and pydefect 0.10.1 for the correction", "known_error": "Seven anion vacancies' levels were 0.5 eV from measured ones on average; those tests had no larger supercell and no relaxation in the hybrid."}, "notes": ["Charges from +2 to 0 were calculated, in a supercell of 72 atoms whose images lie 9.8 Å apart. There, at one mean-value k-point, away from Γ, VASP relaxed eight defect structures with PBEsol, and then, with r²SCAN, the best at each charge that the defect held. A relaxation stops, often at its first step in the second functional, once it is predicted to gain under 4 meV more in the first or 8 meV in the second, and that gain is counted. One that runs out of steps may have up to 50 meV left. The size correction (after Kumagai and Oba) uses a static permittivity of 4.4 to 4.6 by axis.", "Only the nearest neighbours are listed, so longer bonds may be left out.", "The remaining notes are on the crystal's structure and ground state.", "The gap in r²SCAN is typically 20 to 30% too narrow, by our tests."], "caution": "Some of these results are doubtful; see the notes after them.", "structure": {"cell": {"a": 4.923, "c": 5.418}, "sites": [["Si", "3a", 0.4693, 0, "2/3"], ["O", "6c", 0.1448, 0.7315, 0.5483]], "relaxed_in": "r²SCAN", "starting_structure": "a measured one from the Crystallography Open Database"}, "values": {"host_band_gap_eV": 7.81, "stable_charges": [2, 0], "further_charges_may_be_stable": true, "transition_levels": [{"charges": "+2/0", "above_valence_band_eV": 2.42, "below_conduction_band_eV": 5.39}]}, "ground_state": {"method": "r²SCAN", "program": "our DFT code", "energy_above_hull_meV_per_atom": 0, "magnetic_order": "none"}, "notes_on_the_results": {"notes": ["VASP then relaxed the perfect cell and three of the defect's structures in HSE06, on the same lattice. The perfect cell's atoms moved by up to 0.02 Å, which gained 0.05 eV, and the defect's structures were given the same moves beforehand. The valence-band top is the perfect cell's highest level, moved by r²SCAN's step from its k-point to the true top. The gap of 7.81 eV is HSE06's by our DFT code on r²SCAN's structure, plus the 0.03 eV by which relaxing widened it at the cell's k-point.", "With r²SCAN, VASP also relaxed the states that are stable or nearly so in a larger supercell, of 162 atoms whose images lie 13.8 Å apart, and corrected them likewise. That changed their energies by +0.12 eV at +2, +0.06 eV at +1 and −0.08 eV at 0. HSE06 wasn't run in that cell, and its energies at those charges are given the same changes. A still larger cell might move a level by up to as much again, either way.", "As the Fermi level rises through the gap, the defect's charge goes from +2 to 0. (+2/0) lies 2.42 eV above the valence-band top and 5.39 eV below the conduction-band bottom. It takes more than one electron at once (negative U), and there the charge +1 lies 0.76 eV higher. No negative state was found to be stable in the gap.", "Counting from the valence-band top, the study from r²SCAN's energies, in HSE06's gap of 7.78 eV on r²SCAN's structure, has (+2/0) at 2.42 eV.", "At a charge of +2, one Si atom nearby moves 1.4 Å away from the site, and then has 4 O at 1.58 to 1.84 Å. At a charge of 0, its 2 nearest Si (at first 1.61 Å away) move about 0.3 Å inwards.", "The defect's own relaxation in HSE06 gained 0.03 eV at +2, 0.02 eV at +1 and 0.01 eV at 0.", "No run was made at a negative charge, since the search stops where PBEsol shows no level of the defect's own for more electrons, so such a state isn't ruled out.", "HSE06 often makes so wide a gap too narrow, by a few tenths of an eV or, in the widest, by over 2 eV, so levels may lie further from one edge or both than is given, and one just inside the true gap may be missed."]}, "run_times": {"this_property": ["Our DFT code, r²SCAN single point (9 atoms, 5×5×5 k-mesh): 3 s on 4 vCPUs (AMD EPYC).", "Our DFT code, HSE06 single point with band energies (9 atoms, 4×4×4 k-mesh, bands at 3 k-points): 11 s on 16 vCPUs (AMD EPYC).", "Our DFT code, r²SCAN single point with band energies (9 atoms, 180 k-points, bands at 4 k-points): 4 s on 4 vCPUs (AMD EPYC).", "Our DFT code, r²SCAN DFPT Γ-point phonons, permittivity and Born charges with their ground state (9 atoms, 5×5×5 k-mesh, 5×5×5 k-mesh for the density and further k-points of its own for the field's response): 11 s on 16 vCPUs (AMD EPYC).", "pydefect, finite-size charge corrections, 10 runs: 2 to 3 s each on 4 vCPUs, summing to 25 s.", "Its runs, timed or not, include those on the perfect crystal, and the semilocal search for the defect's structures."]}}